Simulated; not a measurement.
{"formula": "CaLaPt10", "space_group": "Pmmm", "property": "electric field gradients and quadrupole couplings", "method": {"name": "r²SCAN", "program": "dft", "known_error": "These runs use's own PAW data, which differ from the ground state's."}, "notes": ["The gradients are for atoms at rest. Vzz is the tensor's principal value of largest size. A coupling is the size of eQVzz/h, for the isotope's tabulated quadrupole moment Q (Stone, IAEA, INDC(NDS)-0833, 2021). A site's number counts its element's sites in the structure's order.", "Spin–orbit coupling is left out, which can move the gradients at and beside Pt. In our tests it moved some heavy elements' by next to nothing, and Bi's in Bi₂Se₃ by over half."], "caution": "Some of these results are doubtful; see the notes after them.", "structure": {"cell": {"a": 4.397, "b": 5.389, "c": 9.321}, "sites": [["Ca", "1a", 0, 0, 0], ["La", "1g", 0, 0.5, 0.5], ["Pt", "1d", 0.5, 0, 0.5], ["Pt", "1f", 0.5, 0.5, 0], ["Pt", "2q", 0, 0, 0.3304], ["Pt", "2r", 0, 0.5, 0.1642], ["Pt", "4v", 0.5, 0.2506, 0.2495]], "relaxed_in": "r²SCAN", "starting_structure": "a calculated one from the Alexandria database"}, "values": {"sites": {"Ca": {"Vzz_1e21_V_per_m2": 3.35, "asymmetry": 0.0, "isotope": "43Ca", "quadrupole_coupling_size_MHz": 3.3, "highest_NQR_line_MHz": 0.707}, "La": {"Vzz_1e21_V_per_m2": 14.5, "asymmetry": 0.05, "isotope": "139La", "quadrupole_coupling_size_MHz": 72.1, "highest_NQR_line_MHz": 15.4}, "Pt1": {"Vzz_1e21_V_per_m2": -16.5, "asymmetry": 0.92, "Vzz_axis": "along c"}, "Pt2": {"Vzz_1e21_V_per_m2": 14.0, "asymmetry": 0.96, "Vzz_axis": "along b"}, "Pt3": {"Vzz_1e21_V_per_m2": -13.6, "asymmetry": 0.05, "Vzz_axis": "along a"}, "Pt4": {"Vzz_1e21_V_per_m2": -12.8, "asymmetry": 0.08, "Vzz_axis": "along a"}, "Pt5": {"Vzz_1e21_V_per_m2": 15.1, "asymmetry": 0.99}}}, "ground_state": {"method": "r²SCAN", "program": "dft", "energy_above_hull_meV_per_atom": 0, "magnetic_order": "none"}, "notes_on_the_results": {"notes": ["By Löwdin's projections in the DFT code, Pt1's d orbitals hold 8.94 electrons, and dxy + dx²−y² − (dxz + dyz)/2 − dz² is +0.17, with z along the axis of Vzz; Pt2's d orbitals hold 8.94 electrons, and dxy + dx²−y² − (dxz + dyz)/2 − dz² is −0.24, with z along the axis of Vzz; Pt5's d orbitals hold 8.94 electrons, and dxy + dx²−y² − (dxz + dyz)/2 − dz² is −0.21, with z along the axis of Vzz. These counts move charge from anions to cations, so they compare only between sites with like neighbours, and to about 0.03 electron. A positive imbalance makes Vzz more positive, but uneven p orbitals, which aren't counted, often outweigh it.", "The gradient at Pt1, Pt2, Pt3, Pt4 and Pt5 is what is left of large parts that cancel.", "At Ca and La, a coarser mesh of k-points may change the gradient by up to a quarter, or by 0.04 × 10²¹ V/m² where it is small.", "We haven't compared a gradient at Pt1, Pt2, Pt3, Pt4 and Pt5 with measurement, so the known error doesn't cover it.", "Where the asymmetry is near 1, Vzz's sign and axis say little."]}, "run_times": {"this_property": ["r²SCAN single point with electric field gradients (12 atoms, 880 k-points): 1.8 min on 4 vCPUs (Intel Xeon).", "r²SCAN single point with electric field gradients on a coarser k-mesh as a check (12 atoms, 392 k-points): 50 s on 4 vCPUs (Intel Xeon).", "r²SCAN single point (12 atoms, 392 k-points): 55 s on 4 vCPUs (AMD EPYC).", "Together these used 14 vCPU-minutes."]}}